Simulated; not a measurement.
{"formula": "Ca4MgCu", "space_group": "F-43m", "property": "plasma frequency and Fermi velocity", "method": {"name": "r²SCAN", "program": "The DFT code and BoltzTraP2 26.3.1", "known_error": "In our tests on 28 metals, its plasma frequencies missed the measured ones by 13% in the median and were mostly too high, most of all in the magnets Fe and FeSn, at 1.7 and 2.6 times the measured."}, "notes": ["BoltzTraP2 interpolated the bands from 511 irreducible k-points. The sums over the Fermi surface are at 300 K, without spin–orbit coupling. The plasma frequency is Drude's, unscreened. All electrons are taken to have one mean free path λ, which isn't calculated. Correlations that make electrons heavier are left out."], "structure": {"cell": {"a": 14.568}, "sites": [["Ca", "16e", 0.0965, 0.0965, 0.0965], ["Ca", "24f", 0.3097, 0, 0], ["Ca", "24g", 0.5572, 0.25, 0.25], ["Mg", "16e", 0.3274, 0.3274, 0.3274], ["Cu", "16e", 0.8906, 0.8906, 0.8906]], "relaxed_in": "r²SCAN", "starting_structure": "a calculated one from the Alexandria database"}, "values": {"plasma_frequency_eV": 2.54, "rms_fermi_velocity_1e5_m_per_s": 2.89, "resistivity_times_mean_free_path_1e-16_ohm_m2": 23.4}, "ground_state": {"method": "r²SCAN", "program": "dft", "energy_above_hull_meV_per_atom": 14, "magnetic_order": "none"}, "notes_on_the_results": {"notes": ["On their own k-mesh, these sums have 0.95 states per eV and atom at the Fermi level."]}, "run_times": {"this_property": ["r²SCAN single point with band energies, 11 runs (24 atoms, 4×4×4 k-mesh): from 21 s (bands at 10 k-points) to 3.7 min (bands at 320 k-points) on 16 vCPUs (Intel Xeon), summing to 22 min.", "BoltzTraP2, band interpolation and Boltzmann transport, 6 runs (24 atoms, 14 bands): from 2 s (10 irreducible k-points) to 9 s (511 irreducible k-points) on 4 vCPUs (AMD EPYC), summing to 22 s.", "Together these used 6.0 vCPU-hours."]}}